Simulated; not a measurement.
{"step": "CH3CNHCH* → CH3CNCH* + H*", "face": "Ir(111)", "about": "Part of a network of reactions for the thermal atomic layer deposition of Ir on itself. The slab was cut from the crystal at rev-vdW-DF2's lattice (a = 3.859 Å), and is 11.1 Å thick, with its lowest 67% of atoms held. In rev-vdW-DF2's tests of this slab with Cl, CO and an adatom, a finer k-mesh than the energies' moved an energy of adsorption by up to 0.02 eV (1.0%), a wider cell (where the site was the same) by 0.05 eV (2.3%), and more held layers by 0.06 eV (2.9%), where the percentages are of those energies' mean size.", "method": "Plane-wave PAW DFT in our DFT code. rev-vdW-DF2 made the structures and vibrations, from starts that learned potentials proposed, and r²SCAN+rVV10, optB88-vdW and RPBE are single points on those structures. optB88-vdW is close kin to rev-vdW-DF2, so their agreement shows little, and RPBE has no dispersion, so it binds large fragments too weakly. A star marks what is adsorbed. Each fragment is alone in its cell on a clean face, where a film that grows is crowded and rough. Energies are electronic, with no zero-point energy unless they say so. The slab is Ir96, with its lowest 64 atoms held, in a cell of 1.03 nm² by 27.5 Å, with a dipole correction. Its k-mesh is 2×2 shifted for structures and 3×3 shifted for energies, which are extrapolated from a Gaussian smearing of 0.2 eV. Each energy had a search for lower electronic states. rev-vdW-DF2's also tested for a magnet, and the other methods have spin only where it found one. Wavenumbers are with the slab held still, so by the reduced mass the stretch of a bond to one of its atoms is too low, by up to about half where that atom is much the lighter. Reactants and products are each at their lowest found, and apart, from runs that aren't among those timed here. Atoms count as bonded within 1.22 times the sum of their covalent radii plus 0.1 Å, and hollows of different stacking aren't told apart.", "search": "The learned potential PET-MAD began 18 scans and 40 guesses with the bonds half made, and refined the lowest, which it also tried at 24 other places. Another learned potential climbed from 32 copies of the lowest tops. DFT tried 4 of the lowest paths, and a lower one may exist. Moves between sites and conformers are taken to be faster than the step. One calculator jumped between all these structures, which is the likely cause of any warning on its trajectory's energy.", "known_errors": ["Against 15 barriers of small molecules on Ru, Rh, Ir and NiAl, derived from measurements (three are those of functionals that match molecular beams, one of them RPBE), the mean absolute error was 0.41 eV (46% of the mean size) in rev-vdW-DF2, 0.50 (55%) in r²SCAN+rVV10, 0.35 (39%) in optB88-vdW and 0.16 (18%) in RPBE. On average rev-vdW-DF2 put the 7 from the gas 0.56 eV (77%) too low, the 5 splittings on the surface 0.29 eV (31%) too low and the 3 recombinations 0.28 eV (22%) too high. In rev-vdW-DF2, 29 differences between them of over 0.2 eV (0.87 on average) were 58% off, and 86% had the right sign. So rev-vdW-DF2 missed our pass mark (0.2 eV and 25%, with differences under 50% off and 85% right in sign). RPBE met it. Trends between faces are barely tested. No measured case had a halogen, a precursor or a large ligand, or was on Mo or a silicide.", "A random 162 steps were searched again on PET-MAD alone, about three times as hard and from another seed. In rev-vdW-DF2 its top was over 0.1 eV lower (about 14% of a typical barrier) in 24, and that much higher in 11. Only 10 of the lower ones were converged saddles that lead to the products, and those were at most 0.5 eV lower.", "As a test of the program alone, VASP made r²SCAN+rVV10 single points on the same structures for 1099 steps of smaller fragments without spin. Its barriers differed from our DFT code's by a mean 0.004 eV (0.6% of their mean size), and by at most 0.03."], "outcome": "The top is a saddle that was converged on DFT's forces, with a negative curvature along its mode. DFT relaxations from its two sides gave the structures before and after it. Those could stop at 0.05 eV/Å, so either may be a shelf and no true minimum.", "top_above_the_reactants_eV": {"rev-vdW-DF2": 1.91, "r²SCAN+rVV10": 1.98, "optB88-vdW": 2.03, "RPBE": 2.07, "range": "0.16 eV, 8% of their mean size (0.12 eV without RPBE)"}, "reaction_energy_eV": {"rev-vdW-DF2": 0.63, "r²SCAN+rVV10": 0.63, "optB88-vdW": 0.6, "RPBE": 0.62, "range": "0.03 eV, 5% of their mean size (0.03 eV without RPBE)", "signs": "agree"}, "rates": {"about": "By transition-state theory, at kT/h over the highest in free energy of the top and the two sides, with no tunnelling, diffusion or count of equivalent paths. Where two fragments meet, a constant is per site, and is to be multiplied by both coverages. The adsorbate's atoms vibrate harmonically on a rigid slab, with imaginary modes and those under 50 cm⁻¹ raised to that, which understates the entropy of what is loosely bound.", "°C": [200, 300, 400], "forward": {"rev-vdW-DF2_zero_point_change_to_the_top_eV": -0.24, "rev-vdW-DF2_prefactor_over_the_top_at_300_°C_per_s": "6.0e+12", "log10_rate_constant_per_s": {"rev-vdW-DF2": [-5.2, -2.0, 0.3], "r²SCAN+rVV10": [-5.9, -2.5, -0.2], "optB88-vdW": [-6.4, -3.0, -0.6], "RPBE": [-6.9, -3.4, -0.9], "range": [1.7, 1.4, 1.2], "range_without_RPBE": [1.2, 1.0, 0.9]}}, "backward": {"rev-vdW-DF2_zero_point_change_to_the_top_eV": -0.06, "rev-vdW-DF2_prefactor_over_the_top_at_300_°C_per_s": "1.9e+12", "log10_rate_constant_per_s": {"rev-vdW-DF2": [-0.8, 1.5, 3.1], "r²SCAN+rVV10": [-1.5, 0.9, 2.6], "optB88-vdW": [-2.4, 0.2, 2.0], "RPBE": [-2.6, 0.0, 1.9], "range": [1.8, 1.5, 1.2], "range_without_RPBE": [1.6, 1.3, 1.1]}}}, "in_rev-vdW-DF2": {"apart": {"CH3CNHCH*": "C to 2 Ir; C to 1 Ir", "CH3CNCH*": "C to 2 Ir; C to 1 Ir", "H*": "H to 1 Ir"}, "along_the_path": {"before": {"eV_against_the_top_on_the_structures_mesh": -1.42, "parting_N3–H4_Å": 1.03, "bonded": "C to 2 Ir (×2); N to 1 Ir"}, "top": {"eV_against_the_top_on_the_structures_mesh": 0.0, "parting_N3–H4_Å": 1.48, "bonded": "C to 2 Ir (×2); N to 1 Ir; H to 1 Ir"}, "after": {"eV_against_the_top_on_the_structures_mesh": -1.12, "parting_N3–H4_Å": 3.87, "bonded": "C to 2 Ir (×2); N to 2 Ir; H to 1 Ir"}}, "at_the_top": {"bonds_to_the_slab_Å": {"C1–Ir(s)": [2.02, 2.12], "N3–Ir(s)": [2.15], "H4–Ir(s)": [1.66], "C5–Ir(s)": [2.04, 2.16]}, "own_bonds_Å": {"C1–H2": 1.1, "C1–N3": 1.45, "N3–C5": 1.47, "C5–C6": 1.51, "C6–H7": 1.1, "C6–H8": 1.1, "C6–H9": 1.1}, "bader_charge_e": -0.3, "bader_charges_e": {"C1": 0.08, "H2": 0.08, "N3": -0.84, "H4": 0.18, "C5": 0.09, "C6": 0.04, "H7": 0.03, "H8": 0.02, "H9": 0.03}, "work_function_eV": {"clean": 5.75, "with_it": 5.04}, "d_band_centre_of_the_bonded_atoms_when_clean_eV": -2.13, "largest_move_of_a_slab_atom_Å": 0.24, "wavenumbers_cm-1": "1120i 144 190 198 275 288 373 375 457 510 570 612 740 833 926 962 1047 1076 1132 1336 1403 1405 1823 2920 2968 2978 3017", "structure_Å": "C1 0.00 0.00 1.66; H2 -0.07 -0.67 2.53; N3 0.52 1.32 1.97; H4 -0.22 2.58 1.70; C5 1.96 1.13 1.71; C6 2.74 0.84 2.97; H7 2.77 1.76 3.58; H8 2.25 0.05 3.56; H9 3.77 0.54 2.74; Ir(s) -1.29 -0.22 0.11; Ir(s) 1.50 -0.34 0.20; Ir(s) 0.00 2.24 0.09; Ir(s) 2.75 2.12 0.12"}}, "run_times": ["a search for a fragment's poses with the learned potential PET-MAD (105 atoms): 1,096 s on 16 vCPUs (Intel Xeon).", "a search for a step's saddles with the learned potential PET-MAD (105 atoms): 947 s on 16 vCPUs (AMD EPYC).", "rev-vdW-DF2 search for a saddle and its ends in our DFT code, with the learned potential PET-MAD choosing the steps, 2 runs (105 atoms): 705 to 1,533 s each on 16 vCPUs (AMD EPYC, Intel Xeon).", "rev-vdW-DF2 relaxation of a slab in our DFT code (96 atoms): 58 s on 16 vCPUs (AMD EPYC).", "rev-vdW-DF2 single point on a slab in our DFT code, with a search for lower electronic states, 3 runs (96 to 105 atoms): 30 to 1,820 s each on 16 vCPUs (AMD EPYC, Intel Xeon).", "r²SCAN+rVV10 single point on a slab in our DFT code, with a search for lower electronic states, 2 runs (96 to 105 atoms): 206 to 286 s each on 16 vCPUs (AMD EPYC).", "optB88-vdW single point on a slab in our DFT code, with a search for lower electronic states, 2 runs (96 to 105 atoms): 52 to 70 s each on 16 vCPUs (AMD EPYC).", "RPBE single point on a slab in our DFT code, with a search for lower electronic states, 2 runs (96 to 105 atoms): 39 to 57 s each on 16 vCPUs (AMD EPYC).", "searches for saddles and their ends with a learned potential, and not DFT (105 atoms): 14 s on one shared H100.", "rev-vdW-DF2 force constants of an adsorbate by finite differences in our DFT code, 2 runs (105 atoms): 790 to 994 s each on 16 vCPUs (Intel Xeon)."]}